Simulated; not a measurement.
{"material": "P6₃/mmc Pr(0001) on Ccce AuSn₄(010)", "family": "joints between two conductors", "design": {"substrate": "AuSn4", "film": "Pr", "fit": 1}, "method": "One abrupt interface between two stoichiometric slabs in vacuum, at 0 K, with the film strained to the substrate. Indices are on the axes of each space group's standard setting. Each crystal was relaxed beforehand in r²SCAN+rVV10 in VASP. The learned potential PET-MAD ranked its faces and endings, and with D3 chose the arrangement, and but for magnetic metals and some other magnets set the film's thinning and inner displacements and each slab's far face, which DFT holds as they are. r²SCAN+rVV10 in our DFT code (PAW, 480 eV, dipole correction) relaxed up to 6 Å on each side of the interface, and the same atoms of each slab alone, for up to three pairs of endings. The values are those of the pair with the highest work of separation less the cost of its two cuts, which is the potential's less what the bare slabs gain in DFT.", "check_against_measurements": {"summary": "The works were compared with published values for 30 pairs. The 6 pairs of solid elements, whose values rest on estimated surface energies, were 0.27 J/m² off (root mean square), but the 24 of a metal on a carbide, nitride or boride, mostly measured as liquid drops and then raised by 28% (the median by which the solid metals' calculated surface energies exceed their liquids' measured surface tensions), were 1.3 J/m² too high on average, and their differences hardly beat predicting none (1.15 against 1.26 J/m²). The work functions of 41 faces, nearly all of elements, were 0.31 eV off, and 0.11 eV too low on average. Works between other compounds, and the distance, are unchecked. About a fifth of the library was added after this comparison: most of its magnets, ordered alloys and semimetals, every crystal of over 24 atoms, and those with Pr, Nd or a noble gas.", "properties": {"work of separation": {"bar": "missed, with an error in a change of 1.18 J/m², against a bar of 0.45 and 1.44 for predicting no change", "least_change_taken_as_resolved": "1.45 J/m²"}, "contact potential": {"bar": "missed, with an error in a change of 0.41 eV, against a bar of 0.30 and 0.82 for predicting no change", "least_change_taken_as_resolved": "0.45 eV"}}}, "warnings": ["The 4f electrons of Pr are held in the core, as for a trivalent atom, by pslibrary's PAW files with an added f projector that was set by agreement with VASP.", "Nothing tests how far the two crystals would react in time, or whether this interface could be grown. Other faces, endings or oxygen contents can give very different values."], "caution": "Some of these results are doubtful; see the notes after them.", "substrate": {"formula": "AuSn4", "space_group": "Ccce", "lattice_lengths_A": [6.533, 11.803, 6.516], "face": "(010)", "cells_in_the_ending": 1, "outer_planes_before_relaxing": "Au, Sn₄ at 1.5 Å (the cut goes through a plane of Au₂, and leaves it partly filled, with Au)", "on_the_relaxed_bare_face": "each element's outermost atom lies at a depth of 0.0 Å for Au and 0.4 Å for Sn", "bare_work_function_eV": 4.39}, "film": {"formula": "Pr", "space_group": "P6_3/mmc", "lattice_lengths_A": [3.727, 3.727, 11.948], "face": "(0001)", "cells_in_the_ending": 1, "outer_planes_before_relaxing": "Pr, Pr at 3.0 Å", "note": "The lattice lengths are the unstrained crystal's, and the bare levels the strained film's.", "bare_work_function_eV": 3.29}, "fit": "10 cells of Pr(0001) on 3 of AuSn₄(010), with [1-100] along [100], in 127.7 Å² and 100 atoms; the film is strained by +4.9% and +1.2% in the plane and −3.2% along its normal", "values": {"work_of_separation_J_per_m2": 2.14, "shortest_distance_across_A": 2.95, "contact_potential_eV": -1.1}, "standard_errors": {}, "definitions": {"work_of_separation_J_per_m2": "The energy to part the interface into two relaxed slabs, with the film still strained.", "shortest_distance_across_A": "The shortest distance between an atom of the substrate and one of the film.", "contact_potential_eV": "The film's work function less the substrate's, on the bare faces that join."}, "search": ["the learned potential PET-MAD, with D3's dispersion, relaxed 32 placings, and has a work of separation of 2.25 J/m² for this one", "AuSn₄ ends, before relaxing and in one cell of its face, in Au, Sn₄ at 1.5 Å (the cut goes through a plane of Au₂, and leaves it partly filled, with Au)", "Pr ends, before relaxing and in one cell of its face, in Pr, Pr at 3.0 Å", "the potential has no spin, and was given La in place of Pr"], "other_endings": [], "bonding": "shortest distance across 2.95 Å (Pr–Au, the film's atom first); contacts within 1.17 times their covalent radii and 0.7 Å of both atoms' shortest: Pr–Au 11.0 per nm² at 2.95–3.58 Å, Pr–Sn 25.1 per nm² at 3.20–3.91 Å", "structure": {"cell_A": [[0.0, 6.533, 0.0], [-19.547, 0.0, 0.0], [0.0, 0.0, 33.6]], "symbols": "Au Sn Sn Sn Sn Sn Sn Sn Sn Au Au Sn Sn Sn Sn Sn Sn Sn Sn Au Au Sn Sn Sn Sn Sn Sn Sn Sn Au Au Sn Sn Sn Sn Sn Sn Sn Sn Au Au Sn Sn Sn Sn Sn Sn Sn Sn Au Au Sn Sn Sn Sn Sn Sn Sn Sn Au Pr Pr Pr Pr Pr Pr Pr Pr Pr Pr Pr Pr Pr Pr Pr Pr Pr Pr Pr Pr Pr Pr Pr Pr Pr Pr Pr Pr Pr Pr Pr Pr Pr Pr Pr Pr Pr Pr Pr Pr", "substrate_atoms": 60, "positions_from_the_learned_potential_A": [[-13.03, 6.52, 6.58], [-8.33, 4.67, 7.03], [-11.22, 1.85, 7.02], [-8.38, 1.82, 6.97], [-11.18, 4.7, 6.96], [-7.59, 5.46, 9.83], [-11.96, 1.08, 9.83], [-8.7, 2.19, 9.86], [-10.85, 4.35, 9.86], [-13.03, 3.27, 11.38], [-9.77, 0.0, 11.38], [-7.6, 1.08, 12.89], [-11.98, 5.46, 12.9], [-8.74, 4.3, 12.86], [-10.85, 2.17, 12.93], [-8.05, 1.64, 15.71], [-11.34, 1.82, 15.8], [-8.08, 4.65, 15.64], [-11.33, 4.94, 15.68], [-9.57, 0.64, 17.9], [-6.52, 6.52, 6.58], [-1.82, 4.67, 7.03], [-4.71, 1.85, 7.02], [-1.86, 1.82, 6.97], [-4.66, 4.7, 6.96], [-1.07, 5.46, 9.83], [-5.44, 1.08, 9.83], [-2.18, 2.19, 9.86], [-4.34, 4.35, 9.86], [-6.52, 3.27, 11.38], [-3.26, 0.0, 11.38], [-1.15, 1.16, 13.07], [-5.48, 5.53, 12.73], [-2.12, 4.44, 13.11], [-4.29, 2.27, 12.97], [-1.39, 1.65, 16.04], [-5.08, 5.17, 15.5], [-1.59, 4.56, 16.14], [-5.05, 1.66, 15.77], [-4.27, 3.69, 17.64], [-0.0, 6.52, 6.58], [-14.85, 4.67, 7.03], [-17.74, 1.85, 7.02], [-14.89, 1.82, 6.97], [-17.69, 4.7, 6.96], [-14.1, 5.46, 9.83], [-18.47, 1.08, 9.83], [-15.21, 2.19, 9.86], [-17.37, 4.35, 9.86], [0.0, 3.27, 11.38], [-16.29, 0.0, 11.38], [-14.09, 1.07, 12.86], [-18.53, 5.5, 12.94], [-15.24, 4.33, 12.93], [-17.38, 2.18, 12.94], [-14.36, 1.54, 15.69], [-17.94, 4.99, 15.75], [-14.41, 5.08, 15.66], [-17.89, 1.47, 15.76], [-16.02, 3.36, 17.26], [-5.94, 0.58, 27.02], [-5.92, 4.93, 24.3], [-7.86, 4.14, 21.7], [-6.77, 2.54, 18.68], [-9.85, 0.58, 27.02], [-9.83, 4.93, 24.3], [-11.87, 3.96, 21.59], [-9.82, 3.76, 18.26], [-7.89, 3.84, 27.02], [-7.88, 1.66, 24.3], [-9.76, 0.76, 20.93], [-6.81, 5.95, 18.26], [-13.75, 0.58, 27.02], [-13.74, 4.93, 24.3], [-15.73, 3.95, 20.82], [-13.23, 3.23, 18.29], [-11.8, 3.84, 27.02], [-11.79, 1.66, 24.3], [-13.82, 0.65, 21.51], [-12.47, 6.44, 18.32], [-17.66, 0.58, 27.02], [-17.65, 4.93, 24.3], [-19.53, 4.23, 21.85], [-18.67, 3.16, 18.47], [-15.71, 3.84, 27.02], [-15.7, 1.66, 24.3], [-17.59, 0.83, 21.5], [-16.01, 0.09, 18.13], [-2.03, 0.58, 27.02], [-2.01, 4.93, 24.3], [-4.24, 4.24, 21.12], [-2.01, 2.92, 19.31], [-0.07, 3.84, 27.02], [-0.06, 1.66, 24.3], [-1.87, 0.75, 21.49], [-0.03, 6.27, 18.45], [-3.98, 3.84, 27.02], [-3.97, 1.66, 24.3], [-5.68, 0.85, 21.58], [-3.47, 0.11, 18.12]], "relaxed_positions_A": [[-13.03, 6.52, 6.58], [-8.33, 4.67, 7.03], [-11.22, 1.85, 7.02], [-8.38, 1.82, 6.97], [-11.18, 4.7, 6.96], [-7.59, 5.46, 9.83], [-11.96, 1.08, 9.83], [-8.7, 2.19, 9.86], [-10.85, 4.35, 9.86], [-13.03, 3.27, 11.38], [-9.77, 0.0, 11.38], [-7.62, 1.09, 12.92], [-11.99, 5.47, 12.82], [-8.72, 4.34, 12.84], [-10.83, 2.21, 12.86], [-7.96, 1.97, 15.75], [-11.17, 1.67, 15.7], [-8.16, 5.07, 15.6], [-11.31, 4.72, 15.56], [-9.2, 0.48, 17.85], [-6.52, 6.52, 6.58], [-1.82, 4.67, 7.03], [-4.71, 1.85, 7.02], [-1.86, 1.82, 6.97], [-4.66, 4.7, 6.96], [-1.07, 5.46, 9.83], [-5.44, 1.08, 9.83], [-2.18, 2.19, 9.86], [-4.34, 4.35, 9.86], [-6.52, 3.27, 11.38], [-3.26, 0.0, 11.38], [-1.05, 1.01, 12.89], [-5.49, 5.51, 12.8], [-2.21, 4.32, 12.86], [-4.34, 2.21, 12.92], [-1.73, 1.57, 15.66], [-5.05, 5.13, 15.61], [-1.87, 4.94, 15.7], [-5.03, 1.74, 15.79], [-4.22, 3.61, 17.86], [-0.0, 6.52, 6.58], [-14.85, 4.67, 7.03], [-17.74, 1.85, 7.02], [-14.89, 1.82, 6.97], [-17.69, 4.7, 6.96], [-14.1, 5.46, 9.83], [-18.47, 1.08, 9.83], [-15.21, 2.19, 9.86], [-17.37, 4.35, 9.86], [0.0, 3.27, 11.38], [-16.29, 0.0, 11.38], [-14.08, 1.05, 12.82], [-18.47, 5.39, 13.0], [-15.26, 4.29, 12.89], [-17.41, 2.11, 13.02], [-14.15, 1.38, 15.66], [-18.31, 4.84, 15.93], [-14.26, 5.03, 15.57], [-18.24, 1.43, 15.88], [-16.12, 3.17, 16.16], [-5.79, 0.68, 27.11], [-5.77, 5.03, 24.4], [-7.8, 4.07, 21.65], [-6.54, 2.07, 18.97], [-9.7, 0.68, 27.11], [-9.68, 5.03, 24.4], [-11.68, 4.02, 21.4], [-9.88, 3.51, 18.19], [-7.74, 3.94, 27.11], [-7.73, 1.76, 24.4], [-9.64, 0.68, 20.91], [-6.77, 5.38, 18.48], [-13.61, 0.68, 27.11], [-13.59, 5.03, 24.4], [-15.38, 4.23, 21.4], [-13.63, 3.2, 18.33], [-11.65, 3.94, 27.11], [-11.64, 1.76, 24.4], [-13.74, 0.93, 21.24], [-12.21, 6.45, 18.2], [-17.52, 0.68, 27.11], [-17.5, 5.03, 24.4], [-19.47, 4.11, 21.54], [-17.44, 3.18, 18.81], [-15.56, 3.94, 27.11], [-15.55, 1.76, 24.4], [-17.51, 0.7, 21.43], [-15.89, -0.07, 18.08], [-1.88, 0.68, 27.11], [-1.86, 5.03, 24.4], [-3.86, 3.9, 20.97], [-1.29, 3.21, 18.37], [0.08, 3.94, 27.11], [0.09, 1.76, 24.4], [-1.78, 0.82, 21.37], [0.07, 6.44, 18.49], [-3.83, 3.94, 27.11], [-3.82, 1.76, 24.4], [-5.49, 0.5, 21.66], [-3.45, 0.16, 18.17]], "largest_force_eV_per_A": 0.06}, "notes_on_the_results": {"warnings": ["The joined cell has rearranged, moving an atom of Sn in AuSn₄ by 2.9 Å and an atom of Pr in Pr by 3.1 Å, and another search could end elsewhere.", "Alone, the slab of AuSn₄ has rearranged, moving an atom of Au by 3.4 Å. Its bare levels are that slab's, and the work is measured against it.", "In the joined cell, through much of the slab of AuSn₄, some distances between neighbours have changed by about 0.5 Å beyond any strain, so it may no longer have the structure that is named.", "Alone, the slab of Pr has rearranged, moving an atom of Pr by 2.0 Å, much as in the joined cell. Its bare levels are that slab's, and the work is measured against it.", "In the joined cell, through much of the slab of Pr, some distances between neighbours have changed by about 0.4 Å beyond any strain, so it may no longer have the structure that is named."]}, "run_times": ["structure search with the learned potential PET-MAD and D3 (100 atoms): 345 s on 16 vCPUs (AMD EPYC).", "r²SCAN+rVV10 relaxation of a slab in our DFT code, 2 runs (100 atoms): 3,614 to 4,211 s each on 16 vCPUs (Intel Xeon).", "r²SCAN+rVV10 relaxation of a slab in our DFT code, 2 runs (60 to 100 atoms): 146 to 2,872 s each on 16 vCPUs (Intel Xeon).", "r²SCAN+rVV10 single point of a slab in our DFT code, 2 runs (60 to 100 atoms): 121 to 396 s each on 16 vCPUs (Intel Xeon).", "r²SCAN+rVV10 relaxation of a slab in our DFT code (40 atoms): 653 s on 16 vCPUs (Intel Xeon).", "r²SCAN+rVV10 single point of a slab in our DFT code (40 atoms): 327 s on 16 vCPUs (Intel Xeon)."]}